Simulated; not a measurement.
{"material": "Zr3Al2", "space_group": "P4_2/mnm (136)", "method": "Plane-wave PAW DFT in our DFT code, on a perfect, fully ordered crystal, which may really be disordered, or stable only at another pressure or temperature. The main method, r²SCAN, relaxed it at 0 K within its space group, and searched its primitive cell for a lower electronic or magnetic state. Its Fermi surface is in r²SCAN, PBEsol, LAK (the meta-GGA of Lebeda, Aschebrock and Kümmel), HSE06 and r²SCAN with spin–orbit coupling, all from that structure and any moments, with no further search. Spin–orbit coupling is left out unless it's named. The interpolated bands were cut into sheets at a row of energies, for a thermal mean at 295 K, and Chambers's formula was summed over the electrons' semiclassical orbits on them, without magnetic breakdown. Except in any section on phonons, the scattering isn't calculated. Every state is assumed to have either the same mean free path λ or the same relaxation time, whose size then cancels from the weak-field Hall coefficient. In r²SCAN, PBEsol, LAK, HSE06 and r²SCAN with spin–orbit coupling the sheets are the program's coarser ones, since the run with the usual ones failed. The Hall tensors for assumed scattering in r²SCAN, PBEsol, LAK, HSE06 and r²SCAN with spin–orbit coupling, at 295 K, and any bands' parts of them, come instead from further runs, in which our own code summed the weak-field limit of Chambers's formula over the sheets' triangles, with no orbits. Those sheets were cut at the usual accuracy, though in PBEsol, LAK, HSE06 and r²SCAN with spin–orbit coupling without the program's optional refinement.", "definitions": "The Hall tensor R is that of E = (R B) × J, and is negative for electrons. Its mean is a third of its trace. The Hall density is 1/|eR|, from that mean, and counts the carriers only for a single round pocket. ρλ is the resistivity times an equal path, and its mean is that of the mean conductivity. The Hall mobility is the size of the mean R over the mean resistivity, so in an anisotropic metal it mixes directions. It's left out where the anisotropy is extreme, or puts it above the mobility for every choice of axes. The ballistic conductance is per area of the named plane. x lies along a, y in the plane of a and b, and z at right angles to both.", "tests": "Our tests, as shares of a Hall tensor's largest component (or of 0.5e-10 m³/C, if that is more), for assumed scattering: in the main method, finer meshes and sheets moved about 4,000 metals' tensors at 0 K by a median 0.3%, about one in 100 by over 10%, and the worst by 56%. Our own sum over the triangles stands in for the orbits where the usual sheets failed, where ρλ differs over tenfold between directions, or where the tensors at 0 and 295 K lie very far apart. In PBEsol, VASP with BoltzTraP2 repeated 131 cells of up to 8 atoms within a median 2.5% for equal paths and 5% for equal times, though a tenth were over about 20% off, and the worst 73%. The finer settings moved the mean transverse magnetoresistance at 100 T nm by a median 0.3% of itself and up to 20%, where it's over 0.001%. HSE06's k-mesh is twice as coarse as the others', and neither it nor the phonons' meshes were tested.", "lab_check": "Our Hall coefficients missed their lab check, which was fixed beforehand for equal paths. In 15 nonmagnetic compounds at room temperature, two of them silicides and none an aluminide, the main method's differed from the measured ones by a median 59%, with one sign wrong, and 5 of 14 elements' signs were wrong too. For equal times the compounds' differed by 57%, with no sign wrong. With the phonons' own scattering they differed by 39%, with no sign wrong, in the 14 that gave a value. Most of the measurements are of films or were read off figures, and three doubtful ones were left out. Other studies of three of our worst misses, which we looked for only afterwards, differ from those used by up to tenfold and lie nearer to ours, so these figures may overstate our errors up to twofold.", "series": ["The Al–Zr system: Hall coefficients"], "doubts": ["Some of these results are doubtful; see the notes after them."], "with_the_phonons'_scattering": "Its phonons weren't calculated, so its stability is unchecked too.", "Hall_coefficient_at_295_K_for_assumed_scattering_1e-10_m3_C": {"r²SCAN": {"equal_mean_free_paths": {"field along a": 1.42, "field along c": 4.25, "mean": 2.36}, "equal_relaxation_times": {"field along a": 1.18, "field along c": 5.32, "mean": 2.56}}, "PBEsol": {"equal_mean_free_paths": {"field along a": 1.09, "field along c": 2.55, "mean": 1.58}, "equal_relaxation_times": {"field along a": 1.67, "field along c": 3.32, "mean": 2.22}}, "LAK": {"equal_mean_free_paths": {"field along a": 0.956, "field along c": 5.67, "mean": 2.53}, "equal_relaxation_times": {"field along a": 0.678, "field along c": 7.12, "mean": 2.83}}, "HSE06": {"equal_mean_free_paths": {"field along a": 0.88, "field along c": 7.3, "mean": 3.02}, "equal_relaxation_times": {"field along a": 0.558, "field along c": 8.45, "mean": 3.19}}, "r²SCAN with spin–orbit coupling": {"equal_mean_free_paths": {"field along a": 1.47, "field along c": 4.07, "mean": 2.34}, "equal_relaxation_times": {"field along a": 1.27, "field along c": 5.15, "mean": 2.56}}}, "its_mean_for_equal_paths": {"sign": "All 5 methods with a value have it positive, though they share that assumption.", "range_across_methods_1e-10_m3_C": 1.44, "as_percent_of_their_mean_size": 61.0}, "from_that_mean": {"r²SCAN": {"sign": "as of holes", "Hall_density_1e22_per_cm3": 2.64, "Hall_density_per_atom": 0.541, "Hall_mobility_for_each_nm_of_path_cm2_V_s": 1.4}, "PBEsol": {"sign": "as of holes", "Hall_density_1e22_per_cm3": 3.96, "Hall_density_per_atom": 0.811, "Hall_mobility_for_each_nm_of_path_cm2_V_s": 0.907}, "LAK": {"sign": "as of holes", "Hall_density_1e22_per_cm3": 2.47, "Hall_density_per_atom": 0.505, "Hall_mobility_for_each_nm_of_path_cm2_V_s": 1.5}, "HSE06": {"sign": "as of holes", "Hall_density_1e22_per_cm3": 2.07, "Hall_density_per_atom": 0.423, "Hall_mobility_for_each_nm_of_path_cm2_V_s": 1.75}, "r²SCAN with spin–orbit coupling": {"sign": "as of holes", "Hall_density_1e22_per_cm3": 2.67, "Hall_density_per_atom": 0.547, "Hall_mobility_for_each_nm_of_path_cm2_V_s": 1.37}}, "by_band_in_r²SCAN_for_equal_paths": {"about": "The bands near the Fermi level, upwards in energy, but for those with next to no part. Two that a screw axis sticks together on a face of the zone count as one.", "bands": [{"percent_of_the_conductivity": 0.7, "part_of_the_mean_Hall_coefficient_1e-10_m3_C": 0.284}, {"percent_of_the_conductivity": 9.2, "part_of_the_mean_Hall_coefficient_1e-10_m3_C": 1.6}, {"percent_of_the_conductivity": 36.6, "part_of_the_mean_Hall_coefficient_1e-10_m3_C": 2.47}, {"percent_of_the_conductivity": 43.2, "part_of_the_mean_Hall_coefficient_1e-10_m3_C": 0.354}, {"percent_of_the_conductivity": 10.2, "part_of_the_mean_Hall_coefficient_1e-10_m3_C": -2.35}]}, "magnetoresistance": {"about": "The rise of the resistivity in a field, in % and to no finer than 0.001, for equal paths. It depends only on the field times the path. A mean is over fields and currents along x, y and z. These values have no lab check.", "transverse_mean": {"r²SCAN": {"100 T nm": 3.9, "1000 T nm": 68.0}, "PBEsol": {"100 T nm": 3.9, "1000 T nm": 71.0}, "LAK": {"100 T nm": 4.0, "1000 T nm": 67.0}, "HSE06": {"100 T nm": 3.4, "1000 T nm": 58.0}, "r²SCAN with spin–orbit coupling": {"100 T nm": 4.4, "1000 T nm": 80.0}}, "longitudinal_mean": {"r²SCAN": {"100 T nm": 1.9, "1000 T nm": 23.0}, "PBEsol": {"100 T nm": 1.9, "1000 T nm": 24.0}, "LAK": {"100 T nm": 1.9, "1000 T nm": 24.0}, "HSE06": {"100 T nm": 1.7, "1000 T nm": 21.0}, "r²SCAN with spin–orbit coupling": {"100 T nm": 1.7, "1000 T nm": 20.0}}, "in_r²SCAN_at_100_T_nm": {"field along x": {"current along x": 2.4, "current along y": 5.8, "current along z": 3.5}, "field along y": {"current along x": 5.8, "current along y": 2.4, "current along z": 3.5}, "field along z": {"current along x": 2.4, "current along y": 2.4, "current along z": 0.77}}}, "Fermi_surface": {"r²SCAN": {"rho_lambda_1e-16_ohm_m2": {"along a": 23.6, "along c": 10.7, "mean": 16.9}, "mean_speed_1e5_m_s": 2.48, "ballistic_conductance_1e15_S_m2": {"(001)": 0.574, "(100)": 0.352, "(110)": 0.338, "(101)": 0.508, "(111)": 0.467}}, "PBEsol": {"rho_lambda_1e-16_ohm_m2": {"along a": 26.7, "along c": 10.2, "mean": 17.4}, "mean_speed_1e5_m_s": 2.33, "ballistic_conductance_1e15_S_m2": {"(001)": 0.585, "(100)": 0.32, "(110)": 0.313, "(101)": 0.504, "(111)": 0.458}}, "LAK": {"rho_lambda_1e-16_ohm_m2": {"along a": 22.8, "along c": 11.1, "mean": 16.9}, "mean_speed_1e5_m_s": 2.51, "ballistic_conductance_1e15_S_m2": {"(001)": 0.56, "(100)": 0.36, "(110)": 0.344, "(101)": 0.502, "(111)": 0.463}}, "HSE06": {"rho_lambda_1e-16_ohm_m2": {"along a": 22.6, "along c": 11.7, "mean": 17.2}, "mean_speed_1e5_m_s": 2.94, "ballistic_conductance_1e15_S_m2": {"(001)": 0.539, "(100)": 0.36, "(110)": 0.343, "(101)": 0.488, "(111)": 0.452}}, "r²SCAN with spin–orbit coupling": {"rho_lambda_1e-16_ohm_m2": {"along a": 24.1, "along c": 10.7, "mean": 17.0}, "mean_speed_1e5_m_s": 2.45, "ballistic_conductance_1e15_S_m2": {"(001)": 0.571, "(100)": 0.346, "(110)": 0.332, "(101)": 0.504, "(111)": 0.463}}}, "at_0_K": {"Hall_coefficient_1e-10_m3_C": {"r²SCAN": {"equal_mean_free_paths": {"field along a": 2.94, "field along c": 4.54, "mean": 3.48}, "equal_relaxation_times": {"field along a": 1.25, "field along c": 5.28, "mean": 2.6}}}, "largest_change_of_a_component_with_finer_meshes_and_sheets_in_r²SCAN": {"equal_mean_free_paths": {"1e-10_m3_C": 0.048, "percent_of_the_largest_component": 1.1}, "equal_relaxation_times": {"1e-10_m3_C": 0.053, "percent_of_the_largest_component": 1.0}}}, "copper_calculated_likewise": {"Hall_coefficient_at_295_K_1e-10_m3_C": {"with_the_phonons'_scattering": {"r²SCAN": -0.399, "PBEsol": -0.389, "RPBE": -0.477}, "equal_mean_free_paths": {"r²SCAN": -0.357, "PBEsol": -0.358, "LAK": -0.35, "HSE06": -0.375}, "equal_relaxation_times": {"r²SCAN": -0.452, "PBEsol": -0.453, "LAK": -0.444, "HSE06": -0.472}}, "transverse_magnetoresistance_at_100_T_nm_percent": {"r²SCAN": 0.027, "PBEsol": 0.027, "LAK": 0.027, "HSE06": 0.028}}, "structure_in_r²SCAN": {"conventional_cell": {"lengths_A": [7.6579, 7.6579, 6.9836], "angles_deg": [90.0, 90.0, 90.0]}, "primitive_vectors_A": [[7.6579, 0.0, 0.0], [0.0, 7.6579, 0.0], [0.0, 0.0, 6.9836]], "fractional_sites": [["Zr", 0.0, 0.5, 0.25], ["Zr", 0.0, 0.5, 0.75], ["Zr", 0.5, 0.0, 0.25], ["Zr", 0.5, 0.0, 0.75], ["Zr", 0.1579, 0.1579, 0.0], ["Zr", 0.8421, 0.8421, 0.0], ["Zr", 0.3421, 0.6579, 0.5], ["Zr", 0.6579, 0.3421, 0.5], ["Zr", 0.302, 0.698, 0.0], ["Zr", 0.698, 0.302, 0.0], ["Zr", 0.802, 0.802, 0.5], ["Zr", 0.198, 0.198, 0.5], ["Al", 0.3792, 0.3792, 0.2146], ["Al", 0.6208, 0.6208, 0.2146], ["Al", 0.1208, 0.8792, 0.7146], ["Al", 0.8792, 0.1208, 0.7146], ["Al", 0.1208, 0.8792, 0.2854], ["Al", 0.8792, 0.1208, 0.2854], ["Al", 0.3792, 0.3792, 0.7854], ["Al", 0.6208, 0.6208, 0.7854]]}, "notes_on_the_results": {"doubts": ["In HSE06 the program warned of a possible lower state, with a gap or unpaired spins, though true metals can get that warning too. None was searched for.", "In r²SCAN its ρλ differs 2.2-fold between directions, so a polycrystal's Hall coefficient can lie far from this mean."]}, "run_times": ["r²SCAN relaxation of the crystal, with a search for lower electronic states, in our DFT code (20 atoms): 161 s on 32 vCPUs (AMD EPYC).", "r²SCAN Fermi sheets at 295 K, with their orbits in a magnetic field, in our DFT code, in which at least one calculation stopped for want of memory: 83 s on 16 vCPUs (AMD EPYC).", "r²SCAN Fermi sheets at 295 K, with their orbits in a magnetic field, in our DFT code (20 atoms): 194 s on 16 vCPUs (Intel Xeon).", "r²SCAN Fermi sheets at 0 K, with their orbits in a magnetic field, in our DFT code, 2 runs (20 atoms): 112 s each on 16 vCPUs (AMD EPYC 9755, Intel Xeon).", "PBEsol Fermi sheets at 295 K, with their orbits in a magnetic field, in our DFT code, in which at least one calculation stopped for want of memory: 155 s on 16 vCPUs (Intel Xeon).", "PBEsol Fermi sheets at 295 K, with their orbits in a magnetic field, in our DFT code (20 atoms): 41 s on 16 vCPUs (AMD EPYC 9R45).", "LAK Fermi sheets at 295 K, with their orbits in a magnetic field, in our DFT code, in which at least one calculation stopped for want of memory: 126 s on 16 vCPUs (AMD EPYC 9755).", "LAK Fermi sheets at 295 K, with their orbits in a magnetic field, in our DFT code (20 atoms): 78 s on 16 vCPUs (AMD EPYC).", "HSE06 Fermi sheets at 295 K, with their orbits in a magnetic field, in our DFT code, in which at least one calculation stopped for want of memory: 132 s on 16 vCPUs (AMD EPYC 9R45).", "HSE06 Fermi sheets at 295 K, with their orbits in a magnetic field, in our DFT code (20 atoms): 61 s on 16 vCPUs (AMD EPYC).", "r²SCAN with spin–orbit coupling Fermi sheets at 295 K, with their orbits in a magnetic field, in our DFT code, in which at least one calculation stopped for want of memory: 460 s on 16 vCPUs (Intel Xeon).", "r²SCAN with spin–orbit coupling Fermi sheets at 295 K, with their orbits in a magnetic field, in our DFT code (20 atoms): 223 s on 16 vCPUs (Intel Xeon).", "r²SCAN Fermi sheets at 295 K, for the sum over their triangles, in our DFT code (20 atoms): 377 s on 16 vCPUs (AMD EPYC).", "PBEsol Fermi sheets at 295 K, for the sum over their triangles, in our DFT code (20 atoms): 106 s on 16 vCPUs (Intel Xeon).", "LAK Fermi sheets at 295 K, for the sum over their triangles, in our DFT code (20 atoms): 103 s on 16 vCPUs (Intel Xeon).", "HSE06 Fermi sheets at 295 K, for the sum over their triangles, in our DFT code (20 atoms): 138 s on 16 vCPUs (Intel Xeon).", "r²SCAN with spin–orbit coupling Fermi sheets at 295 K, for the sum over their triangles, in our DFT code, in which at least one calculation stopped for want of memory: 161 s on 16 vCPUs (Intel Xeon).", "r²SCAN with spin–orbit coupling Fermi sheets at 295 K, for the sum over their triangles, in our DFT code (20 atoms): 472 s on 32 vCPUs (Intel Xeon)."]}